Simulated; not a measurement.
{"formula": "MgAlO(PO4)", "space_group": "P2_1/c", "property": "lattice thermal conductivity", "of": {"temperature_K": 300}, "method": {"name": "the phonons' Boltzmann equation with three-phonon, four-phonon and isotope scattering, and wave-like tunnelling between branches, on forces from r²SCAN", "program": "The DFT code, phono3py 4.13 and FourPhonon 1.3, with our own scripts for the force constants", "known_error": "In our test of r²SCAN near 300 K on 44 crystals that are bonded in three dimensions, it lay typically 13% above single crystals' measured values and 50% above polycrystals', and one in ten was off by a factor of 2."}, "notes": ["The crystal is taken as perfectly ordered, and any mixing of its elements on one kind of site, as in a solid solution, would usually lower the conductivity, and greatly if their masses differ widely.", "The conductivity is a mean over directions, for the perfect lattice as it is at 0 K, whether or not that survives to this temperature.", "The force constants were fitted to the forces in 70 randomly displaced supercells, with Born charges found by perturbation theory with r²SCAN.", "The strongest bonds set the cubic forces' share, which says little of a loosely held atom.", "The carriers' medians are weighted by the heat that each mode carries, and that of the free path needn't be the product of the other two. These medians follow whichever modes still carry the heat, so more scattering can raise them.", "Branches are counted from the lowest at each wavevector.", "The phonons' mesh has 175 wavevectors, and a listed mode's share of the heat is that of all its equivalent wavevectors together. The modes nearest Γ also stand for the longer waves that the mesh misses, so their shares, and those of the lowest frequencies, depend on the mesh.", "Tunnelling between branches is in the conductivity, and is left out of the shares of the heat and of the medians.", "The grains' walls are taken to scatter every phonon. The values by axis within one grain have the bulk crystal's tunnelling.", "An element's sites are numbered in the order in which the structure lists them.", "Wavevectors q are in the reciprocal axes of the conventional cell.", "The remaining notes are on the crystal's structure and ground state.", "The gap in r²SCAN is typically 20 to 30% too narrow, by our tests."], "values": {"conductivity_W_per_m_K": 8.1, "conductivity_by_axis_W_per_m_K": {"a": 8.1, "b": 8.4, "c": 7.7}, "isotopically_pure_conductivity_W_per_m_K": 8.1, "conductivity_in_100_nm_grains_W_per_m_K": 5.0, "conductivity_by_axis_within_one_100_nm_grain_W_per_m_K": {"a": 5.1, "b": 4.9, "c": 5.0}, "frequency_below_which_heat_is_carried_in_100_nm_grains_cm-1": {"50%": 94, "90%": 264}, "percent_of_heat_by_the_lowest_three_branches_in_100_nm_grains": 58, "lattice_thermal_diffusivity_mm2_per_s": 3.7, "isochoric_heat_capacity_MJ_per_m3_K": 2.17, "heat_carriers": {"median_free_path_nm": 67, "median_speed_km_per_s": 3.8, "median_lifetime_ps": 14, "percent_of_heat_capacity_that_carries_half_the_heat": 0.65}, "frequency_below_which_heat_is_carried_cm-1": {"50%": 75, "90%": 205}, "percent_of_heat_by_frequency_cm-1": {"0 to 50": 27, "50 to 100": 44, "100 to 150": 13, "150 to 200": 6, "200 to 250": 3, "250 to 300": 2, "over 300": 5}, "percent_of_heat_by_branch": {"1": 29, "2": 27, "3": 16, "4": 3, "5": 2, "6": 2, "7 to 96": 20}, "modes_that_carry_the_most_heat": [{"branch": 1, "at": "q = (0, 1/5, 0)", "equivalent_wavevectors": 2, "frequency_cm-1": 26, "speed_km_per_s": 4.0, "lifetime_ps": 130, "percent_of_heat": 4.4}, {"branch": 2, "at": "q = (0, 0, 1/7)", "equivalent_wavevectors": 2, "frequency_cm-1": 42, "speed_km_per_s": 4.6, "lifetime_ps": 52, "percent_of_heat": 3.7}, {"branch": 1, "at": "q = (1/5, 1/5, 0)", "equivalent_wavevectors": 4, "frequency_cm-1": 42, "speed_km_per_s": 3.8, "lifetime_ps": 40, "percent_of_heat": 3.2}, {"branch": 2, "at": "q = (0, 1/5, 0)", "equivalent_wavevectors": 2, "frequency_cm-1": 33, "speed_km_per_s": 5.1, "lifetime_ps": 56, "percent_of_heat": 3.0}, {"branch": 3, "at": "q = (1/5, 0, 0)", "equivalent_wavevectors": 2, "frequency_cm-1": 80, "speed_km_per_s": 7.8, "lifetime_ps": 14, "percent_of_heat": 2.9}, {"branch": 1, "at": "q = (0, 1/5, 1/7)", "equivalent_wavevectors": 4, "frequency_cm-1": 42, "speed_km_per_s": 4.1, "lifetime_ps": 32, "percent_of_heat": 2.8}, {"branch": 2, "at": "q = (1/5, 1/5, 1/7)", "equivalent_wavevectors": 4, "frequency_cm-1": 66, "speed_km_per_s": 4.8, "lifetime_ps": 23, "percent_of_heat": 2.5}, {"branch": 2, "at": "q = (1/5, 0, 0)", "equivalent_wavevectors": 2, "frequency_cm-1": 42, "speed_km_per_s": 4.5, "lifetime_ps": 33, "percent_of_heat": 2.3}], "heat_capacity_weighted_anharmonic_linewidth_percent_of_frequency": 1.4, "cubic_forces_at_classical_thermal_displacements_percent_of_harmonic": 13, "four_phonon_percent_of_heat_carrying_phonons_scattering": 9, "tunnelling_percent_of_conductivity": 6}, "structure": {"cell": {"a": 7.125, "b": 10.326, "c": 5.262, "beta": 90.31}, "sites": [["Mg", "4e", 0.0204, 0.1426, 0.0928], ["Al", "4e", 0.3597, 0.1705, 0.6758], ["P", "4e", 0.2208, 0.5936, 0.913], ["O", "4e", 0.0896, 0.685, 0.0598], ["O", "4e", 0.1164, 0.5397, 0.6797], ["O", "4e", 0.2712, 0.2099, 0.9727], ["O", "4e", 0.2781, 0.0166, 0.5916], ["O", "4e", 0.3957, 0.6672, 0.828]], "relaxed_in": "r²SCAN", "starting_structure": "a calculated one from the Materials Project"}, "ground_state": {"method": "r²SCAN", "program": "dft", "energy_above_hull_meV_per_atom": 2, "magnetic_order": "none"}, "notes_on_the_results": {"notes": ["The conductivity would be 12% higher without four-phonon scattering, and 1% lower in the relaxation-time approximation.", "Our own correction for the longest sound waves, which phono3py's mesh samples poorly, gives 17% of the conductivity.", "Tunnelling isn't calculated again for the mean values without four-phonon scattering, with one isotope of each element and in grains, but is held at 0.50 W/(m K).", "By the fitted force constants, the lowest optical mode at Γ is 103 cm⁻¹, with 62% of its kinetic energy on O (30% on O3 and 12% on O5) and 31% on Al; and the lowest mode of the waves that double the cell, at q = (0, 1/2, 0), is 63 cm⁻¹, with 49% of its kinetic energy on O (12% on O5 and 10% on O1), 18% on P, 17% on Al and 16% on Mg.", "A separate calculation of its harmonic spectrum, by frozen waves, found no imaginary mode at its own wavevectors."]}, "run_times": {"this_property": ["Drawing of randomly displaced supercells: 3 s on 4 vCPUs (AMD EPYC).", "r²SCAN single point, 74 runs: from 7 s (96 atoms, 3 k-points) to 36 s (160 atoms, 6 k-points) on 16 vCPUs, summing to 20 min.", "r²SCAN DFPT permittivity and Born charges with their ground state (32 atoms, 36 k-points, further k-points of its own for the field's response): 30 s on 16 vCPUs (AMD EPYC).", "phono3py and FourPhonon, phonon Boltzmann transport with three-phonon scattering and randomly sampled four-phonon processes, after a fit of force constants to given forces (32 atoms, 175 three-phonon q-points): 12 min on 16 vCPUs (Intel Xeon).", "Together these used 8.6 vCPU-hours."]}}